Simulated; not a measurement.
{"formula": "Rb2SrPbSb2", "space_group": "Ibam", "property": "Bader charges", "method": {"name": "r²SCAN+rVV10, with Bader's analysis of the density", "program": "our DFT code", "known_error": "In our tests on over 100 crystals, our DFT code's and VASP's mean charges of an element differed by 0.01 e in the median, and by about 0.3 e at most, in perchlorates, where our DFT code's match a calculation with all the electrons."}, "notes": ["A Bader charge is not an oxidation state: in a salt it's usually smaller, and in an alloy it also counts how the atoms share the space.", "Our own script averages the atoms' charges, and gives any maximum of the density on a bond between two like atoms of a non-metal or metalloid to those atoms.", "The values leave out spin–orbit coupling.", "The remaining notes are on the crystal's structure and ground state.", "Without spin–orbit coupling, the gap in r²SCAN+rVV10 of a compound of Pb, Bi or Po can be far wider than the real one, as it is in PbTe and Bi₂Te₃."], "structure": {"cell": {"a": 7.581, "b": 17.216, "c": 7.778}, "sites": [["Rb", "8j", 0.2237, 0.3203, 0], ["Sr", "4a", 0, 0, 0.25], ["Pb", "4b", 0.5, 0, 0.25], ["Sb", "8j", 0.2457, 0.6056, 0]], "relaxed_in": "r²SCAN+rVV10", "starting_structure": "a calculated one from the Alexandria database"}, "values": {"mean_charges_e": {"Rb": 0.74, "Sr": 1.32, "Pb": 0.19, "Sb": -1.5}, "mean_basin_volumes_Å3": {"Rb": 34.7, "Sr": 23.1, "Pb": 34.8, "Sb": 62.5}}, "ground_state": {"method": "r²SCAN+rVV10", "program": "our DFT code", "energy_above_hull_meV_per_atom": 40, "magnetic_order": "none"}, "run_times": {"this_property": ["Our DFT code, r²SCAN+rVV10 single point with Bader charges (12 atoms, 75 k-points): 44 s on 4 vCPUs (Intel Xeon)."]}}